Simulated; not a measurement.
{"formula": "Y8PdTe4Se3", "space_group": "R-3m", "property": "band gap", "method": {"name": "HSE06, without phonons or spin–orbit coupling, but for the values that name the coupling", "program": "dft", "known_error": "In our tests HSE06 closed several narrow gaps, of up to 0.3 eV, and an optical one of 0.75 eV. A zero can also be false where the real crystal has a lower symmetry."}, "notes": ["The calculation keeps the crystal's symmetry, so it could miss a gap that needs orbitals or charges to order, or atoms to pair."], "structure": {"cell": {"a": 8.391, "c": 20.944}, "sites": [["Y", "6c", 0, 0, 0.2588], ["Y", "18h", 0.1599, 0.8401, 0.0731], ["Pd", "3a", 0, 0, 0], ["Te", "3b", 0, 0, 0.5], ["Te", "9d", 0.5, 0, 0.5], ["Se", "9e", 0.5, 0, 0]], "relaxed_in": "r²SCAN+rVV10", "starting_structure": "a calculated one from the Alexandria database"}, "values": {"band_gap_eV": 0.0, "band_gap_with_spin_orbit_eV": 0.0}, "ground_state": {"method": "r²SCAN+rVV10", "program": "dft", "energy_above_hull_meV_per_atom": 25, "band_gap_eV": 0.0, "band_gap_with_spin_orbit_eV": 0.0, "magnetic_order": "none"}, "notes_on_the_results": {"notes": ["When HSE06 is made self-consistent with spin–orbit coupling, there is still no gap."]}, "run_times": {"this_property": ["HSE06 single point with band energies (16 atoms, 50 k-points, bands at 5 k-points): 1.8 min on 16 vCPUs (Intel Xeon).", "HSE06 single point (16 atoms, 50 k-points): 52 s on 16 vCPUs (Intel Xeon).", "r²SCAN+SOC single point with band energies (16 atoms, 4×4×4 k-mesh, with a search for the band edges over many further k-points): 49 s on 16 vCPUs (Intel Xeon).", "HSE06+SOC single point with band energies (16 atoms, 50 k-points, bands at 1 k-point): 20 min on 16 vCPUs (Intel Xeon).", "r²SCAN single point (16 atoms, 3×3×3 k-mesh): 18 s on 4 vCPUs (Intel Xeon).", "r²SCAN single point (16 atoms, 6×6×6 k-mesh): 7 s on 16 vCPUs (AMD EPYC).", "r²SCAN single point with band energies (16 atoms, 5×5×5 k-mesh, bands at 65 k-points): 19 s on 16 vCPUs (Intel Xeon).", "Together these used 6.4 vCPU-hours."]}}